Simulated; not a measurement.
{"material": "amorphous Al₅₆Hf₃₃Si₁₁ oxynitride with 50% N", "nominal_atomic_percent": {"Al": 23.57, "Hf": 13.89, "N": 28.96, "O": 28.96, "Si": 4.63}, "how_its_cells_were_made": "The learned potential PET-MAD-S 1.6 cooled 6 melts of about 100 atoms (starting temperature 4000 to 4400 K) at 88 to 97 K/ps, with its pressure corrected to DFT's, to 45% of their starting temperature, and then to 300 K in a few ps. VASP, in r²SCAN+rVV10 without spin, then relaxed each glass's atoms and volume at 0 K. Springs kept the hot anions from pairing. So fast a quench leaves more disorder than a real glass has, and the composition may really crystallise or unmix.", "cell": "Number 3 of 6. One cell's values scatter about the glass's.", "atoms_in_the_cell": {"Al": 23, "Hf": 14, "N": 29, "O": 29, "Si": 5}, "structure": {"method": "A learned potential's quench, last relaxed in r²SCAN+rVV10 by our DFT code.", "cubic_cell_side_angstrom": 10.554, "positions_angstrom": {"Al": [[7.7, 0.58, 6.54], [6.18, 8.33, 6.62], [6.46, 7.68, 9.64], [4.66, 2.16, 3.35], [9.76, 0.47, 1.27], [5.98, 3.49, 6.9], [9.22, 6.22, 3.24], [8.99, 8.03, 5.6], [5.16, 4.52, 4.6], [8.33, 3.78, 4.92], [5.6, 10.36, 4.27], [10.12, 3.73, 9.62], [4.5, 0.92, 6.58], [6.48, 7.15, 3.85], [9.79, 2.85, 6.84], [7.12, 0.27, 9.97], [4.14, 9.97, 9.3], [1.29, 5.99, 1.44], [9.65, 1.17, 8.92], [2.15, 4.54, 3.37], [0.98, 6.75, 9.25], [3.87, 7.01, 0.11], [10.19, 1.55, 4.16]], "Hf": [[0.6, 5.41, 6.69], [7.31, 2.19, 2.13], [2.33, 0.25, 3.24], [1.95, 2.31, 0.78], [2.89, 8.55, 7.07], [3.54, 7.75, 3.35], [2.55, 3.13, 5.65], [9.06, 8.94, 8.33], [8.81, 7.64, 0.81], [7.83, 5.91, 7.04], [1.18, 9.23, 0.17], [3.91, 5.7, 7.7], [5.51, 9.45, 1.5], [6.27, 4.74, 10.14]], "N": [[2.08, 6.66, 7.73], [0.33, 10.35, 4.39], [1.09, 3.4, 7.12], [7.29, 7.95, 8.06], [0.2, 0.99, 7.29], [10.17, 7.9, 9.81], [3.65, 1.77, 1.9], [9.03, 9.7, 6.26], [2.03, 7.07, 0.19], [9.57, 9.3, 2.0], [2.39, 9.54, 9.2], [6.22, 0.58, 2.71], [9.06, 4.42, 3.36], [4.69, 7.33, 6.96], [4.55, 5.65, 9.67], [6.03, 2.99, 0.71], [7.34, 7.23, 5.46], [1.1, 4.05, 1.86], [7.39, 6.34, 10.47], [1.2, 0.52, 1.46], [9.25, 4.61, 6.33], [4.16, 0.98, 4.73], [1.62, 4.91, 5.06], [8.8, 2.0, 5.44], [9.54, 1.96, 2.49], [8.03, 0.29, 8.39], [0.8, 2.25, 9.57], [5.27, 0.41, 10.42], [4.35, 4.08, 6.35]], "O": [[3.67, 3.71, 3.79], [1.41, 2.08, 4.21], [5.03, 6.17, 4.01], [6.11, 3.21, 3.61], [9.99, 7.63, 4.19], [10.08, 10.4, 10.02], [4.48, 10.01, 7.56], [0.97, 9.02, 6.72], [4.73, 7.44, 1.62], [10.2, 6.46, 1.79], [6.41, 10.0, 5.81], [5.63, 8.69, 3.6], [9.07, 2.84, 8.5], [2.93, 1.64, 7.27], [1.54, 8.67, 2.82], [4.85, 8.42, 9.93], [6.8, 4.47, 5.6], [6.68, 4.5, 8.16], [3.69, 9.63, 2.28], [6.09, 1.76, 6.87], [7.25, 9.07, 0.14], [9.62, 7.1, 7.0], [3.53, 2.49, 10.01], [3.16, 8.79, 5.02], [8.14, 1.07, 0.58], [2.49, 6.13, 2.73], [7.76, 6.99, 2.67], [0.14, 5.23, 9.0], [9.28, 3.83, 0.61]], "Si": [[4.68, 1.95, 0.48], [0.01, 8.99, 3.31], [1.47, 1.97, 8.0], [0.09, 10.23, 6.15], [9.92, 3.61, 2.11]]}}, "density": {"method": "The volume that VASP's r²SCAN+rVV10 gave after the learned potential's quench.", "known_error": "It was 4% from the measured density (root mean square) in 45 oxide glasses and dense films.", "g_per_cm3": 5.83}, "thermal_conductivity": {"method": "Calculated by the harmonic theory of Allen and Feldman, in r²SCAN+rVV10 without spin, by our plane-wave PAW DFT code. That relaxed the cell's atoms again at its volume, to 0.003 eV/Å, and found its force constants by perturbation theory, at 500 eV and Γ. They were interpolated to 4×4×4 wavevectors, with the long-ranged forces of the Born charges. A mode's diffusivity sums its couplings to the others by the heat flux, and we gave that sum's delta function a Gaussian's standard deviation of 1.4 meV, which is four spacings of the lower half of the modes. The modes have Bose–Einstein statistics, and the structure is frozen at every temperature. Anharmonicity, the long free paths of sound waves, any electrons' heat and a film's interfaces are left out.", "known_error": "It usually reads low, and it failed its check on films. For about 55 bulk oxide glasses at room temperature, it gave a median 0.8 of the measured value, and 0.65 to 1.1 for eight in ten. About a quarter of those were measured as diffusivities, which we multiplied by our own heat capacities. For 19 oxide and nitride films the median was 0.8 too, but that range was 0.5 to 1.6, and it predicted the changes between one laboratory's films no better than assuming none. In–Zn and In–Ga–Zn oxides read 0.45 to 0.75, and no oxide of Hf or Zr could be checked. Other temperatures are nearly unchecked, and the cold values can be much lower still, as Si₃N₄'s was at 100 K.", "at_300_k_w_per_m_k": 0.863, "along_x_y_and_z_at_300_k_w_per_m_k": [0.822, 0.879, 0.887], "by_temperature_w_per_m_k": {"100 K": 0.34, "150 K": 0.52, "200 K": 0.666, "250 K": 0.778, "300 K": 0.863, "400 K": 0.975, "500 K": 1.04, "600 K": 1.08}}, "dielectric_response": {"method": "Perturbation theory in r²SCAN+rVV10 by our DFT code, on a shifted 2×2×2 mesh, with the ions' part from the harmonic modes at Γ. One soft mode can dominate that part in a cell.", "known_error": "These weren't themselves checked against measurements. In 356 oxide cells both constants were a median 2% above those of a method in VASP, whose static constant erred by about 25% against measured oxides. That one was 1.6 to 1.8 times too high for five of nine films with much La or Zr, and only 0.4 to 0.6 of the four highest measured constants, those of Nb₂O₅, SrTa₂O₆, LaLuO₃ and a bismuth borate.", "electronic_dielectric_constant": 4.37, "static_dielectric_constant": 13.5, "mean_born_charges_e": {"Al": 2.81, "Hf": 4.43, "N": -2.67, "O": -2.25, "Si": 3.22}}, "run_times": ["r²SCAN+rVV10 relaxation, perturbation theory with a field and Allen–Feldman sums in our DFT code (100 atoms): 527 s on 16 vCPUs (AMD EPYC)."]}